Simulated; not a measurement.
{"formula": "Ba3SrO4", "space_group": "Pm-3m", "property": "Seebeck coefficient against doping and temperature", "of": {"carriers": "electrons"}, "method": {"name": "Boltzmann equation at a constant relaxation time, on r²SCAN's bands with spin–orbit coupling", "program": "The DFT code and BoltzTraP2 26.3.1", "known_error": "In our only tests with gaps over 1 eV in r²SCAN, on three oxides and TiCoSb, whose gaps reach 2.2 eV, it fell short of all 14 measured coefficients, typically by a third."}, "notes": ["BoltzTraP2 interpolated the bands from 74 k-points that symmetry leaves distinct, and misses further points near the edges by about 1 meV.", "Each mass is that of one parabolic band with as many electrons and the same conductivity or Seebeck coefficient.", "While one sign of carrier conducts, the coefficient depends on how the relaxation time changes with energy, and not on its length. The second set of values has scattering in proportion to the density of states, which in doped crystals missed measurements by more, nearly always falling short, and sometimes had the wrong sign.", "The highest power factor is sought among the dopings of 10¹⁷ to 10²¹ per cm³ that give the coefficient the carriers' own sign, and leave the Fermi level within 0.5 eV of the gap.", "Doping only moves the Fermi level in the static crystal's bands, which is crude at 10²¹ per cm³. Phonon drag and polarons are left out, and whether the crystal can be so doped or so heated isn't calculated.", "The remaining notes are on the crystal's structure and ground state.", "The gap in r²SCAN is typically 20 to 30% too narrow, by our tests."], "caution": "The crystal's structure or ground state is in some doubt; see the notes after the results.", "values": {"net_doping_per_cm3": [1e+18, 1e+19, 1e+20, 1e+21], "seebeck_coefficient_microvolt_per_K": {"300 K": [-519, -322, -142, -36], "600 K": [-608, -411, -219, -70], "900 K": [-660, -462, -268, -101]}, "seebeck_coefficient_with_scattering_by_density_of_states_microvolt_per_K": {"300 K": [-460, -268, -106, -23], "600 K": [-560, -363, -178, -47], "900 K": [-614, -416, -224, -70]}, "conductivity_over_relaxation_time_1e18_per_ohm_m_s": {"300 K": [0.052, 0.52, 5.3, 52], "600 K": [0.053, 0.53, 5.3, 52], "900 K": [0.053, 0.53, 5.3, 52]}, "fermi_level_above_the_conduction_band_bottom_eV": {"300 K": [-0.08, -0.02, 0.06, 0.3], "600 K": [-0.23, -0.11, 0.03, 0.3], "900 K": [-0.39, -0.21, -0.02, 0.29]}, "conductivity_mass_in_electron_masses": {"300 K": [0.54, 0.54, 0.54, 0.54], "600 K": [0.54, 0.54, 0.53, 0.54], "900 K": [0.54, 0.54, 0.54, 0.55]}, "seebeck_mass_in_electron_masses": {"300 K": [1.2, 1.2, 1.2, 1.2], "600 K": [1.2, 1.2, 1.2, 1.2], "900 K": [1.2, 1.2, 1.2, 1.2]}, "highest_power_factor_over_relaxation_time_1e10_W_per_m_K2_s": {"300 K": 11, "600 K": 30, "900 K": 54}, "doping_at_that_power_factor_per_cm3": {"300 K": 1e+20, "600 K": 3e+20, "900 K": 6e+20}, "seebeck_coefficient_at_that_power_factor_microvolt_per_K": {"300 K": -123, "600 K": -134, "900 K": -134}, "gap_of_these_bands_eV": 2.41}, "structure": {"cell": {"a": 5.462}, "sites": [["Ba", "3c", 0, 0.5, 0.5], ["Sr", "1a", 0, 0, 0], ["O", "1b", 0.5, 0.5, 0.5], ["O", "3d", 0.5, 0, 0]], "relaxed_in": "r²SCAN", "starting_structure": "a calculated one from the Materials Project"}, "ground_state": {"method": "r²SCAN", "program": "dft", "energy_above_hull_meV_per_atom": 36, "magnetic_order": "none"}, "notes_on_the_results": {"notes": ["The bands have a gap of 2.41 eV, against a gap of 2.51 eV without spin–orbit coupling.", "Within 0.3 eV of their bottom, the conduction bands have minima at Γ (one valley, shared by 3 bands).", "The remaining notes are on the crystal's structure and ground state.", "Another structure of this formula, one from Alexandria in space group Cmmm, lies 13 meV per atom below the crystal."]}, "run_times": {"this_property": ["r²SCAN+SOC single point with band energies, 2 runs (8 atoms, 54 k-points): 13 s (bands at 19 k-points) and 13 s (bands at 17 k-points) on 4 vCPUs (AMD EPYC).", "r²SCAN+SOC single point with band energies (8 atoms, 54 k-points, bands at 62 k-points): 10 s on 16 vCPUs (AMD EPYC).", "BoltzTraP2, band interpolation and Boltzmann transport (8 atoms, 15 bands, 74 irreducible k-points): 5 s on 4 vCPUs (AMD EPYC).", "BoltzTraP2, band interpolation and search for valleys (8 atoms, 15 bands, 74 irreducible k-points): 2 s on 4 vCPUs (AMD EPYC).", "Together these used 4.9 vCPU-minutes."]}}